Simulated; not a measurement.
{"formula": "CsF", "space_group": "Fm-3m", "property": "the elastic constants, and the bulk, shear and Young's moduli", "method": {"name": "small strains, starting from the crystal as relaxed in PBEsol", "program": "our DFT code", "run_in": "PBEsol", "as_run": ["Our DFT code strained the relaxed crystal, in PBEsol."], "in_general": "The cell is strained slightly along each independent direction, its atoms are relaxed, and the elastic constants are read from the stresses, in the ground state's own method and magnetic order. The moduli are Hill's means for a dense polycrystal at 0 K. They say how a perfect crystal gives at first, and nothing of when it yields or breaks. Our DFT code, VASP or ABINIT gives the forces and stresses, and our own scripts fit the constants to them. Outside our DFT code they also relax the atoms, and they correct VASP's stress for its cutoff."}, "notes": ["Our DFT code strained the relaxed crystal, in PBEsol."], "values": {"bulk_modulus_in_GPa": 26, "shear_modulus_in_GPa": 11, "Young's_modulus_in_GPa": 28}, "structure": {"cell": {"a": 5.956}, "sites": [["Cs", "4a", 0, 0, 0], ["F", "4b", 0.5, 0.5, 0.5]], "relaxed_in": "PBEsol", "starting_structure": "a measured one from the Crystallography Open Database"}, "notes_on_the_results": {"notes": ["Elastic constants in GPa (atoms relaxed under strains of about 1%): C₁₁ = 48.5, C₁₂ = 14.1, C₄₄ = 7.7.", "A polycrystal, by Hill's mean: bulk modulus 25.5 GPa, shear modulus 10.7 GPa, Young's modulus 28.1 GPa, Poisson's ratio 0.32."]}, "run_times": {"this_calculation": ["Our DFT code, PBEsol relaxation in a fixed cell for the elastic constants, 2 runs (2 atoms, 7×7×7 k-mesh, 1 step): 2 s each on 4 vCPUs (Intel Xeon)."]}}